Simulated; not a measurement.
{"formula": "Sc4Ir2Cu", "space_group": "R-3m", "property": "surface energy and work function", "of": {"face": "(1 0 -1 1)", "termination": "Sc, with Ir at 0.49 Å, Sc at 0.97 Å and Cu at 1.46 Å beneath it as cut"}, "method": {"name": "r²SCAN on a slab", "program": "dft", "known_error": "In our r²SCAN tests, work functions were 0.2 eV too low on average and up to 0.7 (37 faces of 16 crystals), and five elements' mean surface energies within 21% of measurement; compounds' are untested."}, "notes": ["The surface stress is rough: in our test on one face of a metal, it went from 0.8 to 1.9 N/m with the mesh and the thickness.", "The cut breaks 17.8 Sc–Ir (2.73 to 2.82 Å), 14.8 Sc–Sc (3.12 to 3.29 Å), 5.9 Ir–Cu (3.16 Å) and 5.9 Sc–Cu (2.80 Å) bonds per nm², for the two new faces together.", "The slab is bare and stoichiometric. A learned potential (PET-OMat) chose its cut and starting positions, from which r²SCAN relaxed it. A reconstruction may have been missed, and no other thickness was tried.", "The values leave out spin–orbit coupling."], "values": {"surface_energy_J_per_m2": 1.72, "work_function_eV": 3.03, "tensile_surface_stress_averaged_over_directions_N_per_m": 0.7, "outer_atoms_move_out_from_slab_middle_A": {"Sc": -0.06}}, "structure": {"cell": {"a": 4.538, "c": 21.947}, "sites": [["Sc", "6c", 0, 0, 0.128], ["Sc", "6c", 0, 0, 0.3787], ["Ir", "6c", 0, 0, 0.2525], ["Cu", "3a", 0, 0, 0]], "relaxed_in": "r²SCAN", "starting_structure": "a calculated one from the Alexandria database", "slab": {"atoms": 28, "thickness_A": 15.5, "surface_cell": {"a": 4.54, "b": 7.77, "gamma": 107.0}}}, "ground_state": {"method": "r²SCAN", "program": "dft", "energy_above_hull_meV_per_atom": 4, "magnetic_order": "none"}, "run_times": {"this_property": ["The learned potential PET-OMat, first guess at the structure, which DFT may not use (7 atoms): 9 s on 4 vCPUs (Intel Xeon).", "The learned potential PET-OMat, screening and relaxations of candidate slabs, 3 runs (at most 112 atoms): from 45 s (1 face) to 2.8 min (14 faces) on 16 vCPUs (Intel Xeon), summing to 4.5 min.", "r²SCAN relaxation in a fixed cell, 4 runs (cell with vacuum): from 8 s (14 atoms, 64 k-points, 4 steps) to 2.7 min (28 atoms, 40 k-points, 6 steps) on 16 vCPUs, summing to 4.8 min.", "r²SCAN single point, 4 runs: from 56 s (14 atoms, 144 k-points, cell with vacuum) to 2.7 min (7 atoms, 1,428 k-points) on 4 vCPUs (Intel Xeon), summing to 7.2 min.", "r²SCAN single point, 4 runs: from 52 s (28 atoms, 84 k-points, cell with vacuum) to 78 s (56 atoms, 42 k-points, cell with vacuum) on 16 vCPUs, summing to 4.2 min.", "Together these used 4.1 vCPU-hours.", "These runs were for 4 cuts of its faces together."]}}